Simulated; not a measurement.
{"series": "XPS lines: the N vacancy in a stack of Si₃N₄ on Si(111), by its depth at interface 2, Si(111) under Si₃N₄", "what_changes": "its depth. The atom with the hole differs too, as each member says", "about": "These values are gathered from the members' own records, and the series may have further members that aren't given here. A pair of members is compared in the methods that have both. The methods disagree on it if two put it in opposite orders, each by more than any stated margin, and it's otherwise too close to tell if one is within that margin. Signs are counted likewise. A percentage is null where the mean size is within the margin. Agreement between methods doesn't show that they're right.", "quantities": [{"quantity": "the change that the defect makes in an atom's N 1s binding energy, in eV, with the defect in charge +1", "methods_and_checks": ["XPS binding energies by ΔSCF in VASP 6.6.1, with plane waves to 420 eV and PAW potentials, in the screened hybrid HSE06, the meta-GGA r²SCAN and the GGA PBEsol, each self-consistent. A binding energy is the total energy with one core electron taken from one atom, less the ground state's, with the atoms held. The valence electrons relax about the hole. The hole is spherical and has no spin, and the other core electrons are frozen, so there are no multiplets, spin–orbit splittings, satellites or widths. The structures were relaxed beforehand in our DFT code's HSE06. The runs have the one k-point (¼, ¼, ¼). The electron leaves the cell, and the hole's periodic images are removed by this study's own solution of Komsa and Pasquarello's model, with the layers' calculated optical permittivities. That leaves a lone hole at its nearest interface, with the thick layer on each side going on for ever, and with any layer of under 8.5 Å between them as it is. No layer has free carriers. The defect has the lowest form that a search found near its site, from starts that were built by rule or proposed by learned potentials. It's named as it was built, and its bonds show what it became. Only a few of the added and near atoms have a hole. Most near ones were picked for a bond to an added atom or for the largest change of their potential in our DFT code, so they aren't typical. Each charge has the spin that a search for lower electronic states found in our DFT code, and keeps it with the hole. Of the charges that stayed at the defect, those given are up to three that HSE06 has lowest as the Fermi level crosses the gap of Si, with the one at its top, and the neutral one of a bare O vacancy. None under −4 was tried, and those over +4 only for some impurities and added protons. The defect's own images are removed by that model too, with static permittivities, and its cell is lined up with the clean stack at the far atoms. Each binding energy is calculated as a difference from the same line in a gas, and put on an absolute scale by the measured N 1s at 405.56 eV in NH₃ (as given in Huang, J. Chem. Theory Comput., 20, 7990, 2024). A shift uses no measured value. The valence edge of Si is its bulk's, at the layer's middle in the clean stack, in each functional's own bands, and a crystal's includes spin–orbit coupling. Its distance from this cell's last filled level is our DFT code's, with r²SCAN's for PBEsol. A measurement from the Fermi level is higher by that level's height over the edge. Against measurements, this study's HSE06 values (r²SCAN's at metals) were off on average by 0.32 eV (28.4%) in 55 shifts of atoms at interfaces or defects (with the right sign in 50 of the 51 of 0.3 eV or more), 0.33 eV (12.1%) in 16 shifts between layers (with the right sign in 16 of the 16 of 0.3 eV or more) and 0.42 eV (42% of a typical shift of 1 eV) in 38 lines counted from another element's or from a metal's Fermi level. Our marks are 25% with nine right signs in ten for each of the first two groups, and 0.5 eV for the third. By those, the first misses. Without GeO₂'s values, whose miss led us to change Ge's PAW file, the first group was 0.29 eV (26.6%) off, and the first misses. 49 more measured values have no calculated one. A measured peak's assignment to a bonding is itself often inferred, and some were measured on another shell, as Ga's and Ge's 3d. As a test of the frozen core, HSE06's shifts between gas molecules were set against all-electron ΔSCF in PySCF: N 1s was, on average over 5 shifts, 0.07 eV (2%) off. Each value is one atom's, in one small model, and atoms of one bonding differ by a few tenths of an eV in a glass. The core is frozen but for the hole."], "members": [{"member": "a vacancy of N (built at N245), 4.2 Å into the amorphous Si₃N₄ from interface 2: N133, 3.2 Å from the defect's centre, with bonds to two Si and one H", "note": "With the defect in charge +1, Si204 lies 1.8 Å from its own site in the clean stack.", "HSE06": -1.57, "r²SCAN": -1.55, "PBEsol": -1.5}, {"member": "a vacancy of N (built at N245), 4.2 Å into the amorphous Si₃N₄ from interface 2: N241, 5.0 Å from the defect's centre, with bonds to three Si", "note": "With the defect in charge +1, Si204 lies 1.8 Å from its own site in the clean stack.", "HSE06": 3.71, "r²SCAN": 3.58, "PBEsol": 3.32}, {"member": "a vacancy of N (built at N263), 3.6 Å into the amorphous Si₃N₄ from interface 2: N145, 2.9 Å from the defect's centre, with bonds to two Si and one H", "note": "With the defect in charge +1, Si197 lies 1.6 Å from its own site in the clean stack.", "HSE06": 1.09, "r²SCAN": 1.04, "PBEsol": 0.97}, {"member": "a vacancy of N (built at N263), 3.6 Å into the amorphous Si₃N₄ from interface 2: N239, 3.9 Å from the defect's centre, with bonds to three Si", "note": "With the defect in charge +1, Si197 lies 1.6 Å from its own site in the clean stack.", "HSE06": 0.86, "r²SCAN": 0.87, "PBEsol": 0.81}, {"member": "a vacancy of N (built at N256), 2.2 Å into the amorphous Si₃N₄ from interface 2: N157, 2.8 Å from the defect's centre, with bonds to two Si and one H", "HSE06": 1.23, "r²SCAN": 1.17, "PBEsol": 1.07}, {"member": "a vacancy of N (built at N249), 1.2 Å into the amorphous Si₃N₄ from interface 2: N159, 5.2 Å from the defect's centre, with bonds to three Si and one H", "note": "With the defect in charge +1, Si212 lies 1.6 Å from its own site in the clean stack.", "HSE06": 2.04, "r²SCAN": 1.96, "PBEsol": 1.84}, {"member": "a vacancy of N (built at N249), 1.2 Å into the amorphous Si₃N₄ from interface 2: N226, 3.5 Å from the defect's centre, with bonds to three Si", "note": "With the defect in charge +1, Si212 lies 1.6 Å from its own site in the clean stack.", "HSE06": 0.45, "r²SCAN": 0.43, "PBEsol": 0.38}], "agreement": {"margin": 0.1, "all methods": {"on_each_member's_sign": {"agree": 7, "disagree": 0}, "on_each_pair's_order": {"agree": 20, "disagree": 0, "too_close_to_tell": 1}}, "r²SCAN against HSE06": {"on_each_member's_sign": {"agree": 7, "disagree": 0}, "on_each_pair's_order": {"agree": 21, "disagree": 0}, "mean_difference": -0.0443, "mean_absolute_difference_as_percent_of_the_mean_size": 3.4, "mean_absolute_difference_in_changes_between_members_as_percent_of_their_mean_size": 3.5}, "PBEsol against HSE06": {"on_each_member's_sign": {"agree": 7, "disagree": 0}, "on_each_pair's_order": {"agree": 20, "disagree": 0, "too_close_to_tell": 1}, "mean_difference": -0.131, "mean_absolute_difference_as_percent_of_the_mean_size": 9.7, "mean_absolute_difference_in_changes_between_members_as_percent_of_their_mean_size": 9.1}}}, {"quantity": "the change that the defect makes in an atom's N 1s binding energy, in eV, with the defect in charge 0", "methods_and_checks": ["XPS binding energies by ΔSCF in VASP 6.6.1, with plane waves to 420 eV and PAW potentials, in the screened hybrid HSE06, the meta-GGA r²SCAN and the GGA PBEsol, each self-consistent. A binding energy is the total energy with one core electron taken from one atom, less the ground state's, with the atoms held. The valence electrons relax about the hole. The hole is spherical and has no spin, and the other core electrons are frozen, so there are no multiplets, spin–orbit splittings, satellites or widths. The structures were relaxed beforehand in our DFT code's HSE06. The runs have the one k-point (¼, ¼, ¼). The electron leaves the cell, and the hole's periodic images are removed by this study's own solution of Komsa and Pasquarello's model, with the layers' calculated optical permittivities. That leaves a lone hole at its nearest interface, with the thick layer on each side going on for ever, and with any layer of under 8.5 Å between them as it is. No layer has free carriers. The defect has the lowest form that a search found near its site, from starts that were built by rule or proposed by learned potentials. It's named as it was built, and its bonds show what it became. Only a few of the added and near atoms have a hole. Most near ones were picked for a bond to an added atom or for the largest change of their potential in our DFT code, so they aren't typical. Each charge has the spin that a search for lower electronic states found in our DFT code, and keeps it with the hole. Of the charges that stayed at the defect, those given are up to three that HSE06 has lowest as the Fermi level crosses the gap of Si, with the one at its top, and the neutral one of a bare O vacancy. None under −4 was tried, and those over +4 only for some impurities and added protons. The defect's own images are removed by that model too, with static permittivities, and its cell is lined up with the clean stack at the far atoms. Each binding energy is calculated as a difference from the same line in a gas, and put on an absolute scale by the measured N 1s at 405.56 eV in NH₃ (as given in Huang, J. Chem. Theory Comput., 20, 7990, 2024). A shift uses no measured value. The valence edge of Si is its bulk's, at the layer's middle in the clean stack, in each functional's own bands, and a crystal's includes spin–orbit coupling. Its distance from this cell's last filled level is our DFT code's, with r²SCAN's for PBEsol. A measurement from the Fermi level is higher by that level's height over the edge. Against measurements, this study's HSE06 values (r²SCAN's at metals) were off on average by 0.32 eV (28.4%) in 55 shifts of atoms at interfaces or defects (with the right sign in 50 of the 51 of 0.3 eV or more), 0.33 eV (12.1%) in 16 shifts between layers (with the right sign in 16 of the 16 of 0.3 eV or more) and 0.42 eV (42% of a typical shift of 1 eV) in 38 lines counted from another element's or from a metal's Fermi level. Our marks are 25% with nine right signs in ten for each of the first two groups, and 0.5 eV for the third. By those, the first misses. Without GeO₂'s values, whose miss led us to change Ge's PAW file, the first group was 0.29 eV (26.6%) off, and the first misses. 49 more measured values have no calculated one. A measured peak's assignment to a bonding is itself often inferred, and some were measured on another shell, as Ga's and Ge's 3d. As a test of the frozen core, HSE06's shifts between gas molecules were set against all-electron ΔSCF in PySCF: N 1s was, on average over 5 shifts, 0.07 eV (2%) off. Each value is one atom's, in one small model, and atoms of one bonding differ by a few tenths of an eV in a glass. The core is frozen but for the hole."], "members": [{"member": "a vacancy of N (built at N245), 4.2 Å into the amorphous Si₃N₄ from interface 2: N133, 3.2 Å from the defect's centre, with bonds to two Si and one H", "note": "With the defect in charge 0, Si204 lies 1.9 Å from its own site in the clean stack.", "HSE06": -2.04, "r²SCAN": -2.0, "PBEsol": -1.89}, {"member": "a vacancy of N (built at N245), 4.2 Å into the amorphous Si₃N₄ from interface 2: N241, 5.1 Å from the defect's centre, with bonds to three Si", "note": "With the defect in charge 0, Si204 lies 1.9 Å from its own site in the clean stack.", "HSE06": 2.47, "r²SCAN": 2.39, "PBEsol": 2.27}, {"member": "a vacancy of N (built at N249), 1.2 Å into the amorphous Si₃N₄ from interface 2: N159, 5.7 Å from the defect's centre, with bonds to two Si and one H", "HSE06": -0.06, "r²SCAN": -0.05, "PBEsol": -0.06}, {"member": "a vacancy of N (built at N249), 1.2 Å into the amorphous Si₃N₄ from interface 2: N226, 3.4 Å from the defect's centre, with bonds to three Si", "HSE06": -0.22, "r²SCAN": -0.22, "PBEsol": -0.22}], "agreement": {"margin": 0.1, "all methods": {"on_each_member's_sign": {"agree": 3, "disagree": 0, "too_close_to_tell": 1}, "on_each_pair's_order": {"agree": 6, "disagree": 0}}, "r²SCAN against HSE06": {"on_each_member's_sign": {"agree": 3, "disagree": 0, "too_close_to_tell": 1}, "on_each_pair's_order": {"agree": 6, "disagree": 0}, "mean_difference": -0.0075, "mean_absolute_difference_as_percent_of_the_mean_size": 2.7, "mean_absolute_difference_in_changes_between_members_as_percent_of_their_mean_size": 2.7}, "PBEsol against HSE06": {"on_each_member's_sign": {"agree": 3, "disagree": 0, "too_close_to_tell": 1}, "on_each_pair's_order": {"agree": 6, "disagree": 0}, "mean_difference": -0.0125, "mean_absolute_difference_as_percent_of_the_mean_size": 7.3, "mean_absolute_difference_in_changes_between_members_as_percent_of_their_mean_size": 7.7}}}, {"quantity": "the change that the defect makes in an atom's Si 2p binding energy, in eV, with the defect in charge +1", "methods_and_checks": ["XPS binding energies by ΔSCF in VASP 6.6.1, with plane waves to 420 eV and PAW potentials, in the screened hybrid HSE06, the meta-GGA r²SCAN and the GGA PBEsol, each self-consistent. A binding energy is the total energy with one core electron taken from one atom, less the ground state's, with the atoms held. The valence electrons relax about the hole. The hole is spherical and has no spin, and the other core electrons are frozen, so there are no multiplets, spin–orbit splittings, satellites or widths. The structures were relaxed beforehand in our DFT code's HSE06. The runs have the one k-point (¼, ¼, ¼). The electron leaves the cell, and the hole's periodic images are removed by this study's own solution of Komsa and Pasquarello's model, with the layers' calculated optical permittivities. That leaves a lone hole at its nearest interface, with the thick layer on each side going on for ever, and with any layer of under 8.5 Å between them as it is. No layer has free carriers. The defect has the lowest form that a search found near its site, from starts that were built by rule or proposed by learned potentials. It's named as it was built, and its bonds show what it became. Only a few of the added and near atoms have a hole. Most near ones were picked for a bond to an added atom or for the largest change of their potential in our DFT code, so they aren't typical. Each charge has the spin that a search for lower electronic states found in our DFT code, and keeps it with the hole. Of the charges that stayed at the defect, those given are up to three that HSE06 has lowest as the Fermi level crosses the gap of Si, with the one at its top, and the neutral one of a bare O vacancy. None under −4 was tried, and those over +4 only for some impurities and added protons. The defect's own images are removed by that model too, with static permittivities, and its cell is lined up with the clean stack at the far atoms. Each binding energy is calculated as a difference from the same line in a gas, and put on an absolute scale by the measured Si 2p at 107.3 eV in SiH₄ (as given in Ozaki, arXiv:1607.05544, 2016). A shift uses no measured value. The valence edge of Si is its bulk's, at the layer's middle in the clean stack, in each functional's own bands, and a crystal's includes spin–orbit coupling. Its distance from this cell's last filled level is our DFT code's, with r²SCAN's for PBEsol. A measurement from the Fermi level is higher by that level's height over the edge. Against measurements, this study's HSE06 values (r²SCAN's at metals) were off on average by 0.32 eV (28.4%) in 55 shifts of atoms at interfaces or defects (with the right sign in 50 of the 51 of 0.3 eV or more), 0.33 eV (12.1%) in 16 shifts between layers (with the right sign in 16 of the 16 of 0.3 eV or more) and 0.42 eV (42% of a typical shift of 1 eV) in 38 lines counted from another element's or from a metal's Fermi level. Our marks are 25% with nine right signs in ten for each of the first two groups, and 0.5 eV for the third. By those, the first misses. Without GeO₂'s values, whose miss led us to change Ge's PAW file, the first group was 0.29 eV (26.6%) off, and the first misses. 49 more measured values have no calculated one. A measured peak's assignment to a bonding is itself often inferred, and some were measured on another shell, as Ga's and Ge's 3d. Of the shifts in the first two groups, Si's 36 were 0.20 eV (10.8%) off. As a test of the frozen core, HSE06's shifts between gas molecules were set against all-electron ΔSCF in PySCF: Si 2p was, on average over 5 shifts, 0.26 eV (12%) too large. Each value is one atom's, in one small model, and atoms of one bonding differ by a few tenths of an eV in a glass. The core is frozen but for the hole."], "members": [{"member": "a vacancy of N (built at N263), 3.6 Å into the amorphous Si₃N₄ from interface 2: Si197, 3.2 Å from the defect's centre, with bonds to four N", "note": "With the defect in charge +1, Si197 lies 1.6 Å from its own site in the clean stack.", "HSE06": 0.54, "r²SCAN": 0.55, "PBEsol": 0.53}, {"member": "a vacancy of N (built at N256), 2.2 Å into the amorphous Si₃N₄ from interface 2: Si189, 2.2 Å from the defect's centre, with bonds to three N", "HSE06": 1.09}, {"member": "a vacancy of N (built at N249), 1.2 Å into the amorphous Si₃N₄ from interface 2: Si212, 3.3 Å from the defect's centre, with bonds to four N", "note": "With the defect in charge +1, Si212 lies 1.6 Å from its own site in the clean stack.", "HSE06": 0.85, "r²SCAN": 0.8, "PBEsol": 0.72}], "agreement": {"margin": 0.1, "all methods": {"on_each_member's_sign": {"agree": 2, "disagree": 0}, "on_each_pair's_order": {"agree": 1, "disagree": 0}}, "r²SCAN against HSE06": {"on_each_member's_sign": {"agree": 2, "disagree": 0}, "on_each_pair's_order": {"agree": 1, "disagree": 0}, "mean_difference": -0.02, "mean_absolute_difference_as_percent_of_the_mean_size": 4.3, "mean_absolute_difference_in_changes_between_members_as_percent_of_their_mean_size": 19.4}, "PBEsol against HSE06": {"on_each_member's_sign": {"agree": 2, "disagree": 0}, "on_each_pair's_order": {"agree": 1, "disagree": 0}, "mean_difference": -0.07, "mean_absolute_difference_as_percent_of_the_mean_size": 10.1, "mean_absolute_difference_in_changes_between_members_as_percent_of_their_mean_size": 38.7}}}, {"quantity": "the change that the defect makes in an atom's N 1s binding energy, in eV, with the defect in charge −1", "methods_and_checks": ["XPS binding energies by ΔSCF in VASP 6.6.1, with plane waves to 420 eV and PAW potentials, in the screened hybrid HSE06, the meta-GGA r²SCAN and the GGA PBEsol, each self-consistent. A binding energy is the total energy with one core electron taken from one atom, less the ground state's, with the atoms held. The valence electrons relax about the hole. The hole is spherical and has no spin, and the other core electrons are frozen, so there are no multiplets, spin–orbit splittings, satellites or widths. The structures were relaxed beforehand in our DFT code's HSE06. The runs have the one k-point (¼, ¼, ¼). The electron leaves the cell, and the hole's periodic images are removed by this study's own solution of Komsa and Pasquarello's model, with the layers' calculated optical permittivities. That leaves a lone hole at its nearest interface, with the thick layer on each side going on for ever, and with any layer of under 8.5 Å between them as it is. No layer has free carriers. The defect has the lowest form that a search found near its site, from starts that were built by rule or proposed by learned potentials. It's named as it was built, and its bonds show what it became. Only a few of the added and near atoms have a hole. Most near ones were picked for a bond to an added atom or for the largest change of their potential in our DFT code, so they aren't typical. Each charge has the spin that a search for lower electronic states found in our DFT code, and keeps it with the hole. Of the charges that stayed at the defect, those given are up to three that HSE06 has lowest as the Fermi level crosses the gap of Si, with the one at its top, and the neutral one of a bare O vacancy. None under −4 was tried, and those over +4 only for some impurities and added protons. The defect's own images are removed by that model too, with static permittivities, and its cell is lined up with the clean stack at the far atoms. Each binding energy is calculated as a difference from the same line in a gas, and put on an absolute scale by the measured N 1s at 405.56 eV in NH₃ (as given in Huang, J. Chem. Theory Comput., 20, 7990, 2024). A shift uses no measured value. The valence edge of Si is its bulk's, at the layer's middle in the clean stack, in each functional's own bands, and a crystal's includes spin–orbit coupling. Its distance from this cell's last filled level is our DFT code's, with r²SCAN's for PBEsol. A measurement from the Fermi level is higher by that level's height over the edge. Against measurements, this study's HSE06 values (r²SCAN's at metals) were off on average by 0.32 eV (28.4%) in 55 shifts of atoms at interfaces or defects (with the right sign in 50 of the 51 of 0.3 eV or more), 0.33 eV (12.1%) in 16 shifts between layers (with the right sign in 16 of the 16 of 0.3 eV or more) and 0.42 eV (42% of a typical shift of 1 eV) in 38 lines counted from another element's or from a metal's Fermi level. Our marks are 25% with nine right signs in ten for each of the first two groups, and 0.5 eV for the third. By those, the first misses. Without GeO₂'s values, whose miss led us to change Ge's PAW file, the first group was 0.29 eV (26.6%) off, and the first misses. 49 more measured values have no calculated one. A measured peak's assignment to a bonding is itself often inferred, and some were measured on another shell, as Ga's and Ge's 3d. As a test of the frozen core, HSE06's shifts between gas molecules were set against all-electron ΔSCF in PySCF: N 1s was, on average over 5 shifts, 0.07 eV (2%) off. Each value is one atom's, in one small model, and atoms of one bonding differ by a few tenths of an eV in a glass. The core is frozen but for the hole."], "members": [{"member": "a vacancy of N (built at N256), 2.2 Å into the amorphous Si₃N₄ from interface 2: N157, 2.4 Å from the defect's centre, with bonds to two Si and one H", "HSE06": -0.34, "r²SCAN": -0.33, "PBEsol": -0.3}, {"member": "a vacancy of N (built at N249), 1.2 Å into the amorphous Si₃N₄ from interface 2: N159, 5.7 Å from the defect's centre, with bonds to two Si and one H", "HSE06": -0.32, "r²SCAN": -0.3, "PBEsol": -0.27}, {"member": "a vacancy of N (built at N249), 1.2 Å into the amorphous Si₃N₄ from interface 2: N226, 3.4 Å from the defect's centre, with bonds to three Si", "HSE06": -0.86, "r²SCAN": -0.82, "PBEsol": -0.72}], "agreement": {"margin": 0.1, "all methods": {"on_each_member's_sign": {"agree": 3, "disagree": 0}, "on_each_pair's_order": {"agree": 2, "disagree": 0, "too_close_to_tell": 1}}, "r²SCAN against HSE06": {"on_each_member's_sign": {"agree": 3, "disagree": 0}, "on_each_pair's_order": {"agree": 2, "disagree": 0, "too_close_to_tell": 1}, "mean_difference": 0.0233, "mean_absolute_difference_as_percent_of_the_mean_size": 4.6, "mean_absolute_difference_in_changes_between_members_as_percent_of_their_mean_size": 5.6}, "PBEsol against HSE06": {"on_each_member's_sign": {"agree": 3, "disagree": 0}, "on_each_pair's_order": {"agree": 2, "disagree": 0, "too_close_to_tell": 1}, "mean_difference": 0.0767, "mean_absolute_difference_as_percent_of_the_mean_size": 15.1, "mean_absolute_difference_in_changes_between_members_as_percent_of_their_mean_size": 18.5}}}, {"quantity": "the change that the defect makes in an atom's Si 2p binding energy, in eV, with the defect in charge −1", "methods_and_checks": ["XPS binding energies by ΔSCF in VASP 6.6.1, with plane waves to 420 eV and PAW potentials, in the screened hybrid HSE06, the meta-GGA r²SCAN and the GGA PBEsol, each self-consistent. A binding energy is the total energy with one core electron taken from one atom, less the ground state's, with the atoms held. The valence electrons relax about the hole. The hole is spherical and has no spin, and the other core electrons are frozen, so there are no multiplets, spin–orbit splittings, satellites or widths. The structures were relaxed beforehand in our DFT code's HSE06. The runs have the one k-point (¼, ¼, ¼). The electron leaves the cell, and the hole's periodic images are removed by this study's own solution of Komsa and Pasquarello's model, with the layers' calculated optical permittivities. That leaves a lone hole at its nearest interface, with the thick layer on each side going on for ever, and with any layer of under 8.5 Å between them as it is. No layer has free carriers. The defect has the lowest form that a search found near its site, from starts that were built by rule or proposed by learned potentials. It's named as it was built, and its bonds show what it became. Only a few of the added and near atoms have a hole. Most near ones were picked for a bond to an added atom or for the largest change of their potential in our DFT code, so they aren't typical. Each charge has the spin that a search for lower electronic states found in our DFT code, and keeps it with the hole. Of the charges that stayed at the defect, those given are up to three that HSE06 has lowest as the Fermi level crosses the gap of Si, with the one at its top, and the neutral one of a bare O vacancy. None under −4 was tried, and those over +4 only for some impurities and added protons. The defect's own images are removed by that model too, with static permittivities, and its cell is lined up with the clean stack at the far atoms. Each binding energy is calculated as a difference from the same line in a gas, and put on an absolute scale by the measured Si 2p at 107.3 eV in SiH₄ (as given in Ozaki, arXiv:1607.05544, 2016). A shift uses no measured value. The valence edge of Si is its bulk's, at the layer's middle in the clean stack, in each functional's own bands, and a crystal's includes spin–orbit coupling. Its distance from this cell's last filled level is our DFT code's, with r²SCAN's for PBEsol. A measurement from the Fermi level is higher by that level's height over the edge. Against measurements, this study's HSE06 values (r²SCAN's at metals) were off on average by 0.32 eV (28.4%) in 55 shifts of atoms at interfaces or defects (with the right sign in 50 of the 51 of 0.3 eV or more), 0.33 eV (12.1%) in 16 shifts between layers (with the right sign in 16 of the 16 of 0.3 eV or more) and 0.42 eV (42% of a typical shift of 1 eV) in 38 lines counted from another element's or from a metal's Fermi level. Our marks are 25% with nine right signs in ten for each of the first two groups, and 0.5 eV for the third. By those, the first misses. Without GeO₂'s values, whose miss led us to change Ge's PAW file, the first group was 0.29 eV (26.6%) off, and the first misses. 49 more measured values have no calculated one. A measured peak's assignment to a bonding is itself often inferred, and some were measured on another shell, as Ga's and Ge's 3d. Of the shifts in the first two groups, Si's 36 were 0.20 eV (10.8%) off. As a test of the frozen core, HSE06's shifts between gas molecules were set against all-electron ΔSCF in PySCF: Si 2p was, on average over 5 shifts, 0.26 eV (12%) too large. Each value is one atom's, in one small model, and atoms of one bonding differ by a few tenths of an eV in a glass. The core is frozen but for the hole."], "members": [{"member": "a vacancy of N (built at N256), 2.2 Å into the amorphous Si₃N₄ from interface 2: Si189, 1.1 Å from the defect's centre, with bonds to two N and two Si", "HSE06": -1.27, "r²SCAN": -1.33, "PBEsol": -1.16}, {"member": "a vacancy of N (built at N249), 1.2 Å into the amorphous Si₃N₄ from interface 2: Si212, 2.1 Å from the defect's centre, with bonds to three N and one Si", "HSE06": -2.06, "r²SCAN": -2.03, "PBEsol": -1.77}], "agreement": {"margin": 0.1, "all methods": {"on_each_member's_sign": {"agree": 2, "disagree": 0}, "on_each_pair's_order": {"agree": 1, "disagree": 0}}, "r²SCAN against HSE06": {"on_each_member's_sign": {"agree": 2, "disagree": 0}, "on_each_pair's_order": {"agree": 1, "disagree": 0}, "mean_difference": -0.015, "mean_absolute_difference_as_percent_of_the_mean_size": 2.7, "mean_absolute_difference_in_changes_between_members_as_percent_of_their_mean_size": 11.4}, "PBEsol against HSE06": {"on_each_member's_sign": {"agree": 2, "disagree": 0}, "on_each_pair's_order": {"agree": 1, "disagree": 0}, "mean_difference": 0.2, "mean_absolute_difference_as_percent_of_the_mean_size": 12.0, "mean_absolute_difference_in_changes_between_members_as_percent_of_their_mean_size": 22.8}}}]}